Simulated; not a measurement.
{"formula": "GeO2", "space_group": "P4_2/mnm", "property": "a dopant's or impurity's charge states, levels and formation energy", "of": {"defect": "interstitial B"}, "series": ["Guests between the atoms in GeO2 (P4_2/mnm)", "B between the atoms in different crystals"], "results": {"r²SCAN": {"method": {"name": "r²SCAN supercell at one k-point, searched from several starting structures in PBEsol, corrected for its size, and set against HSE06's band edges, with the energies of the states that are stable or nearly so from a larger supercell of 234 atoms", "program": "VASP 6.6.1 for the supercells and the alignment of the band edges, and our DFT code for the host's permittivities, gap in HSE06 and competing phases, with our own scripts for the search, the relaxations and the size correction", "known_error": "As it's run here, against 10 measured levels of interstitials (all in Si or Ge), this method was 0.08 eV off on average, or 7% of the gap (18% at worst), where guessing mid-gap is 27% off. Any that it didn't find in the gap (2) count as at its edge. That passed our mark. The tests of the method as it's run here weren't blind: the calculation, and our rules for which values count, were refined after results on those cases had been seen, though nothing was fitted to them. Formation energies were checked only for 8 interstitial 3d metals in Si, and were 0.43 eV (16%) from measured ones on average, and mostly too low.", "formation_energies": "They are VASP's, all lowered by 0.28 eV, which is our DFT code's difference from it on single points at a charge of +3, each with its own elements. That is because VASP's PAW files here are lighter."}, "values": {"host_band_gap_in_HSE06_eV": 3.76, "stable_charges": [3, 1, 0], "transition_levels": [{"charges": "+3/+1", "above_valence_band_eV": 3.26, "below_conduction_band_eV": 0.5}, {"charges": "+1/0", "rests_on": "a hydrogen-like model with r²SCAN's band mass", "above_valence_band_eV": 3.73, "below_conduction_band_eV": 0.02, "kind": "shallow donor"}], "formation_energy_with_fermi_level_at_valence_band_top_eV": {"+3": -4.76, "+1": 1.75, "0": 5.49}, "formation_energy_with_fermi_level_in_mid_gap_eV": 0.87, "growth_for_these_energies": {"favours_the_defect": "most", "chemical_potentials_from_elements_at_0_K_eV": {"B": -2.26}, "in_equilibrium_with": ["elemental Ge", "solid B₂O₃ from the Materials Project"]}}, "bader_charges": {"method": "Bader's partition of r²SCAN's density in our DFT code, on VASP's structures and spins, in units of e. They are usually much smaller than formal charges.", "by_the_cell's_charge": {"+3": {"guest": 2.42, "nearest_neighbours": [{"element": "O", "count": 4, "mean_charge": -1.43, "in_the_perfect_crystal": -1.3}]}, "+1": {"guest": 1.76, "nearest_neighbours": [{"element": "O", "count": 3, "mean_charge": -1.42, "in_the_perfect_crystal": -1.3}]}}}, "second_code": {"method": "Our DFT code repeated the stable states in r²SCAN as single points on VASP's structures and spins, with its own PAW files and its own energies of the elements. It then searched each for a lower electronic state, with the spin free and the atoms held. The structures, the band edges, any change in a larger supercell and any hydrogen-like estimate are taken from the first calculation, so those aren't checked.", "levels_above_valence_band": {"(+3/+1)": {"VASP_eV": 3.26, "dft_eV": 3.27, "difference_as_percent_of_the_gap": 0.4}}, "formation_energy_from_the_elements_in_mid_gap": {"dft_eV": -1.39, "difference_as_percent": -25.9}, "search_by_charge": {"+3": "It found no state more than 0.05 eV lower.", "+1": "It found no state more than 0.05 eV lower."}}}, "HSE06": {"method": {"name": "HSE06 supercell at one k-point, with the atoms relaxed from where r²SCAN left them after a search in PBEsol, and corrected for its size, with r²SCAN's changes of energy in a larger supercell of 234 atoms", "program": "Our DFT code, after the semilocal runs in VASP 6.6.1, with our own scripts for the search, the relaxations and the size correction", "known_error": "As it's run here, against 9 measured levels of interstitials (all in Si or Ge), this method was 0.13 eV off on average, or 12% of the gap (28% at worst), where guessing mid-gap is 26% off. Any that it didn't find in the gap (2) count as at its edge. That missed our pass mark, since it lacked over a fifth of the levels. It gave no value for 1 more. The tests of the method as it's run here weren't blind: the calculation, and our rules for which values count, were refined after results on those cases had been seen, though nothing was fitted to them."}, "values": {"host_band_gap_eV": 3.78, "stable_charges": [3, 1, 0], "transition_levels": [{"charges": "+3/+1", "above_valence_band_eV": 3.33, "below_conduction_band_eV": 0.45}, {"charges": "+1/0", "rests_on": "a hydrogen-like model with r²SCAN's band mass", "above_valence_band_eV": 3.75, "below_conduction_band_eV": 0.02, "kind": "shallow donor"}]}}, "DD-RSH-CAM": {"method": {"name": "DD-RSH-CAM supercell at one k-point, with the atoms relaxed from where r²SCAN left them after a search in PBEsol, and corrected for its size, with r²SCAN's changes of energy in a larger supercell of 234 atoms", "program": "Our DFT code, after the semilocal runs in VASP 6.6.1, with our own scripts for the search, the relaxations and the size correction", "known_error": "As it's run here, against 9 measured levels of interstitials (all in Si or Ge), this method was 0.23 eV off on average, or 20% of the gap (54% at worst), and mostly too high, where guessing mid-gap is 26% off. Any that it didn't find in the gap (2) count as at its edge. That missed our pass mark, since it lacked over a fifth of the levels. It gave no value for 1 more. The tests of the method as it's run here weren't blind: the calculation, and our rules for which values count, were refined after results on those cases had been seen, though nothing was fitted to them."}, "values": {"host_band_gap_eV": 5.19, "stable_charges": [3, 1, 0], "transition_levels": [{"charges": "+3/+1", "above_valence_band_eV": 4.37, "below_conduction_band_eV": 0.82}, {"charges": "+1/0", "rests_on": "a hydrogen-like model with r²SCAN's band mass", "above_valence_band_eV": 5.17, "below_conduction_band_eV": 0.02, "kind": "shallow donor"}]}}}, "formation_energy_from_the_elements_in_mid_gap": {"about": "The guest comes from its element at 0 K, and any atom that it replaces returns to its own, so no compound limits their chemical potentials. The Fermi level is in the middle of HSE06's gap, and each method has its own lowest charge there. The elements have r²SCAN's structures and magnetic orders in each method, but for weak moments and moves worth under 0.05 eV, and any change that r²SCAN found in a larger supercell is added in each. Unless it's noted otherwise, the r²SCAN and rev-vdW-DF2 values are VASP's, shifted by our DFT code's difference from it on single points in r²SCAN. The HSE06 value comes from the same code and supercells as its levels, with no dispersion forces. The rev-vdW-DF2 value comes from single points in VASP on r²SCAN's structures and spins, at each charge within 0.5 eV of the lowest in r²SCAN. HSE06's and rev-vdW-DF2's formation energies haven't been checked against measurements. The shift of VASP's values is 0.28 eV downwards.", "r²SCAN": {"program": "VASP, shifted towards our DFT code", "charge": 3, "energy_eV": -1.39}, "HSE06": {"program": "our DFT code", "charge": 3, "energy_eV": -1.6, "by_charge_with_fermi_level_at_valence_band_top_eV": {"+3": -7.26, "+1": -0.61}}, "rev-vdW-DF2": {"program": "VASP, shifted towards our DFT code", "charge": 3, "energy_eV": -1.57}, "agreement": {"on_the_sign": "they agree", "spread_eV": 0.21, "spread_as_percent_of_the_mean_size": 14}}, "explaining_quantities": {"about": "These are for the first supercell, and the charges that came out stable, except those whose energy is only an estimate. Each functional relaxes from the last one's structure, and stops once it's predicted to gain under 8 meV more (16 in r²SCAN, after its first step), so distances may be a few hundredths of an Å off its own minimum, or still the last one's. One k-point can split bonds that should be equal, by as much as 6% for a soft centre in a narrow gap, and so a splitting of that size doesn't show a real distortion. A guest's move off its site may be false too. Orbitals are Kohn–Sham ones at the supercell's one k-point, which misses the band edges, and count from that functional's own valence-band top with no correction for the cell's charge, so they aren't transition levels. The nearest atoms needn't all be bonded.", "host_band_edges_on_r²SCAN's_structure_with_the_mean_potentials_aligned": {"r²SCAN": {"valence_band_top_eV": 0.0, "conduction_band_bottom_eV": 2.48}, "HSE06": {"valence_band_top_eV": -0.94, "conduction_band_bottom_eV": 2.82}}, "host_static_permittivity_in_r²SCAN_principal_values": [10.5, 14.3, 14.3], "r²SCAN": {"moments_and_shares": "within VASP's atomic spheres", "by_charge": {"+3": {"nearest_atoms_Å": {"O": [1.49, 1.49, 1.49, 1.49]}, "largest_move_of_a_host_atom_Å": 0.27, "the_cell's_moment_μB": 0, "highest_filled_orbital": {"eV": -0.29, "percent_on_the_guest": 0}, "lowest_empty_orbital": {"eV": 3.29, "percent_on_the_guest": 0}}, "+1": {"nearest_atoms_Å": {"O": [1.46, 1.49, 1.5], "Ge": [1.92]}, "largest_move_of_a_host_atom_Å": 1.06, "the_cell's_moment_μB": 0, "highest_filled_orbital": {"eV": 1.59, "percent_on_the_guest": 16}, "lowest_empty_orbital": {"eV": 3.56, "percent_on_the_guest": 1}}}}, "HSE06": {"moments_and_shares": "Hirshfeld's and Voronoi's, in our DFT code", "by_charge": {"+3": {"nearest_atoms_Å": {"O": [1.49, 1.49, 1.49, 1.49]}, "largest_move_of_a_host_atom_Å": 0.28, "the_cell's_moment_μB": 0, "highest_filled_orbital": {"eV": -0.29, "percent_on_the_guest": 0}, "lowest_empty_orbital": {"eV": 4.68, "percent_on_the_guest": 0}}, "+1": {"nearest_atoms_Å": {"O": [1.47, 1.49, 1.5], "Ge": [1.92]}, "largest_move_of_a_host_atom_Å": 1.05, "the_cell's_moment_μB": 0, "highest_filled_orbital": {"eV": 1.92, "percent_on_the_guest": 23}, "lowest_empty_orbital": {"eV": 4.9, "percent_on_the_guest": 1}}}}, "DD-RSH-CAM": {"moments_and_shares": "Hirshfeld's and Voronoi's, in our DFT code", "by_charge": {"+3": {"nearest_atoms_Å": {"O": [1.48, 1.48, 1.48, 1.48]}, "largest_move_of_a_host_atom_Å": 0.29, "the_cell's_moment_μB": 0, "highest_filled_orbital": {"eV": -0.3, "percent_on_the_guest": 0}, "lowest_empty_orbital": {"eV": 6.19, "percent_on_the_guest": 0}}, "+1": {"nearest_atoms_Å": {"O": [1.48, 1.5, 1.5], "Ge": [1.93]}, "largest_move_of_a_host_atom_Å": 1.06, "the_cell's_moment_μB": 0, "highest_filled_orbital": {"eV": 2.33, "percent_on_the_guest": 25}, "lowest_empty_orbital": {"eV": 6.42, "percent_on_the_guest": 1}}}}}, "structure": {"host": {"relaxed_in": "r²SCAN", "relaxed_by": "our DFT code", "cell": {"a": 4.412, "c": 2.87}, "sites": [["Ge", "2a", 0, 0, 0], ["O", "4f", 0.3061, 0.3061, 0]], "starting_structure": "a measured one from the Crystallography Open Database"}, "defect_in_r²SCAN": {"supercell_vectors_Å": [[0.0, 8.823, -5.74], [8.823, 0.0, -5.74], [-8.823, 0.0, -5.74]], "the_16_nearest_atoms_from_the_guest_by_charge_Å": {"+3": [["O", -0.73, 1.11, -0.67], ["O", 1.11, 0.73, 0.67], ["O", 0.73, -1.11, -0.67], ["O", -1.11, -0.73, 0.67], ["Ge", -2.41, -0.01, -0.79], ["Ge", 2.41, 0.01, -0.79], ["Ge", -0.01, 2.41, 0.8], ["Ge", 0.01, -2.41, 0.79], ["O", -0.87, 1.41, 2.15], ["O", 1.41, 0.87, -2.15], ["O", 0.87, -1.41, 2.15], ["O", -1.41, -0.87, -2.15], ["Ge", -0.06, -2.22, -2.19], ["Ge", -2.22, 0.06, 2.19], ["Ge", 0.06, 2.22, -2.19], ["Ge", 2.22, -0.06, 2.19]], "+1": [["O", 0.62, -1.33, 0.0], ["O", 0.14, 0.7, -1.3], ["O", 0.14, 0.71, 1.32], ["Ge", -1.89, -0.33, 0.0], ["O", 2.28, 1.33, 0.0], ["O", -1.91, -1.0, -1.7], ["O", -2.36, 1.4, 0.0], ["O", -1.91, -1.0, 1.7], ["Ge", 1.37, 2.15, -1.43], ["Ge", 1.37, 2.15, 1.44], ["Ge", -0.85, -0.05, -2.86], ["Ge", -0.85, -0.05, 2.86], ["Ge", 1.37, -2.26, -1.45], ["Ge", 1.37, -2.26, 1.45], ["O", 0.5, 3.01, 0.0], ["O", 2.69, -0.89, -1.43]]}}}, "notes": {"on all the methods": ["Charges from +3 to −1 were calculated, in a supercell of 96 atoms whose images lie 10.5 Å apart. There, at one mean-value k-point, away from Γ, VASP relaxed 53 defect structures with PBEsol, and then, with r²SCAN, the best at each charge that the defect held. A relaxation stops, often at its first step in the second functional, once it is predicted to gain under 4 meV more in the first or 8 meV in the second (16 after its first step), and that gain is counted. One that runs out of steps may have up to 50 meV left. The size correction (after Kumagai and Oba) uses a static permittivity of 10.5 to 14.3 by axis. Of the structures in PBEsol, 24 began from random places, at charges of +3 and +1. Where PBEsol left other forms near the best there, the lowest few were relaxed in r²SCAN too. Last, two in PBEsol began from the best structure of a nearby charge. That stage, with its finds carried to nearby charges, lowered the first supercell's own state by 0.85 eV at +1.", "Only its likeliest places and some random ones were calculated, so a lower one may have been missed.", "A guest that takes a host atom's site, and leaves that atom between the others, can count as this defect too, but the search often misses such forms. The values aren't compared with those of the two as separate defects, which may cost less.", "Only the nearest neighbours are listed, so longer bonds may be left out.", "Every value leaves out spin–orbit coupling, which in r²SCAN hardly changes the host's gap.", "The host was relaxed with its symmetry kept. On a coarser k-mesh that both codes took, VASP's gap with the supercell's PAW files differs from our DFT code's in HSE06 by −0.042 eV (−1.1%), and in DD-RSH-CAM by −0.134 eV (−2.6%). The conduction-band bottom is set by our DFT code's gap, so depths below it from VASP's cells would change by as much against VASP's own.", "DD-RSH-CAM's share of exact exchange comes from the electronic permittivity in r²SCAN, and wasn't made self-consistent. Fitted to the screening in the random-phase approximation on r²SCAN's bands, its inverse range is 1.53 Å⁻¹.", "The search can still miss a lower structure. In 91 settled defects of a random sample, twelve further random starting structures at each charge that they held lowered the least energy at some Fermi level by over 0.1 eV in 11, in r²SCAN's first supercell. The median of those falls was 0.4 eV (17% of the gap), and the largest 1.9 eV. Counting unstable charges too, 27 of 424 states fell by over 0.1 eV. This record's values include no such further random structures.", "To scale any error here, 0.1 eV is 2.7% of this crystal's gap in HSE06. The tests and other runs of ours that the methods' notes cite mostly used earlier builds of the programs."], "on r²SCAN": ["Aligned by the mean electrostatic potential, HSE06's valence-band top lies 0.94 eV below r²SCAN's, and its conduction-band bottom 0.34 eV above r²SCAN's, whose gap is 2.48 eV with the supercell's settings. Unless it is said below, a deep level stays put while those edges move, so its depth changes by that edge's shift.", "With r²SCAN, VASP also relaxed the states that are stable or nearly so in a larger supercell, of 234 atoms whose images lie 13.5 Å apart, and corrected them likewise. That changed their energies by +0.07 eV at +3 and −0.09 eV at +1. The results include those changes, while the structures are the first cell's. Any other charge takes the change of the nearest one that was repeated. Counting from the valence-band top, the first cell alone gave (+3/+1) at 3.34 eV; (+1/0) shallow, about 0.022 eV from the conduction-band bottom by a hydrogen-like model.", "The level (+3/+1) takes more than one electron at once (negative U), and there the charge +2 lies 0.30 eV higher by a hydrogen-like estimate. The level (+1/0) is shallow: no deeper state of its electron was found by a search that began in PBEsol, and a hydrogen-like model with a calculated band mass of 0.27 free-electron masses binds it by roughly 0.022 eV.", "At a charge of +3, it has 4 O at 1.49 Å. At a charge of +1, it has 3 O at 1.46 to 1.50 Å, and one Ge atom has moved 1.1 Å away from it.", "From its element at 0 K, whatever else that would form, it costs 2.26 eV less.", "These further numbers aren't settled. A state at a charge of 0 isn't counted, since some of the charge is in a band. If it is counted, then by r²SCAN's own states, at +3, +1, 0 and −1, (+1/0) lies 2.95 eV inside the conduction band. A level so far inside a band says little of the defect, since one of its two states is then far from the lowest at its charge. A carrier in a wide orbital is counted from its band edge there, and moves with it from r²SCAN to HSE06. The energy of so spread an electron depends on the cell. At its one k-point, the perfect crystal's lowest empty level lies 1.02 eV above the conduction-band bottom.", "With the Fermi level at the valence-band top, the formation energy is 12.19 eV at a charge of −1. By these runs that charge is never stable, and in a larger cell the defect may not keep it.", "O₂ is taken as no richer than at 1000 K and 1 bar, and all else is at 0 K. With the Fermi level less than 1.59 eV above the valence-band top its energy is below zero, so it would form until it had pushed the Fermi level back.", "The size correction reaches 1.6 eV in the first supercell, so the energy at a charge of +3 is less sure. HSE06 often makes so wide a gap too narrow, by a few tenths of an eV or, in the widest, by over 2 eV, so levels may lie further from one edge or both than is given, and one just inside the true gap may be missed. The edges' error also passes into the formation energies of charged states, and of those with a shallow or localised carrier.", "The chemical potentials rest on energies at 0 K in r²SCAN, by our DFT code, of the elements, the host and any competing phases, each relaxed within its symmetry and searched for lower magnetic states in small cells. Those phases were picked from lists of known and predicted crystals by earlier calculations and learned potentials' estimates, so one may have been missed. Unmeasured cells that seem to be only the host with a little of the guest weren't counted."], "on HSE06": ["Our DFT code then relaxed the perfect cell and four of the defect's structures in HSE06, on the same lattice. The perfect cell's atoms moved by up to 0.01 Å, which gained 0.04 eV, and the defect's structures were given the same moves beforehand. The valence-band top and the gap of 3.78 eV are HSE06's by our DFT code for the crystal's own cell, whose atoms were relaxed likewise, but on a k-mesh and with its symmetry kept. That widened the gap by 0.02 eV.", "At each structure's end our DFT code searched for a lower electronic state, with the net spin free. The atoms were held in that search, so it can miss a state that is lower only once they have moved. For the states that count it found none more than 0.03 eV lower.", "With r²SCAN, VASP also relaxed the states that are stable or nearly so in a larger supercell, of 234 atoms whose images lie 13.5 Å apart, and corrected them likewise. That changed their energies by +0.07 eV at +3 and −0.09 eV at +1. HSE06 wasn't run in that cell, and its energies at those charges are given the same changes. Any other charge takes the change of the nearest one that was repeated.", "As the Fermi level rises through the gap, the defect's charge goes from +3 to +1, then 0. (+3/+1) lies 3.33 eV above the valence-band top and 0.45 eV below the conduction-band bottom. It takes more than one electron at once (negative U), and there the charge +2 lies 0.25 eV higher by a hydrogen-like estimate. (+1/0) is shallow: no deeper state of its electron was found, and a hydrogen-like model with a calculated band mass of 0.27 free-electron masses binds it by roughly 0.022 eV. No negative state was found to be stable in the gap.", "Counting from the valence-band top, the study from r²SCAN's energies, in HSE06's gap of 3.76 eV on r²SCAN's structure, has (+3/+1) at 3.26 eV; (+1/0) shallow, about 0.022 eV from the conduction-band bottom by a hydrogen-like model.", "At a charge of +3, it has 4 O at 1.49 Å. At a charge of +1, it has 3 O at 1.47 to 1.50 Å, and one Ge atom has moved 1.1 Å away from it.", "In HSE06 some of the charge is in a band at a charge of 0, so that state is left out.", "The defect's own relaxation in HSE06 gained 0.03 eV at +3, 0.04 eV at +1 and 0.05 eV at −1.", "These further numbers aren't settled. A state at a charge of 0 isn't counted, since some of the charge is in a band. If it is counted, then by HSE06's own states, at +3, +1, 0 and −1, (+1/0) lies 1.59 eV inside the conduction band. The energy of so spread an electron depends on the cell. At its one k-point, the perfect crystal's lowest empty level lies 1.06 eV above the conduction-band bottom, and the electron gains up to 0.15 eV by exchange with itself.", "A shallow level's depth isn't the hybrid's own, since the model takes the mass and permittivity that the study in r²SCAN used. HSE06 often makes so wide a gap too narrow, by a few tenths of an eV or, in the widest, by over 2 eV, so levels may lie further from one edge or both than is given, and one just inside the true gap may be missed."], "on DD-RSH-CAM": ["Our DFT code then relaxed the perfect cell and four of the defect's structures in DD-RSH-CAM, on the same lattice. The perfect cell's atoms moved by up to 0.01 Å, which gained 0.12 eV, and the defect's structures were given the same moves beforehand. The valence-band top and the gap of 5.19 eV are DD-RSH-CAM's by our DFT code for the crystal's own cell, whose atoms were relaxed likewise, but on a k-mesh and with its symmetry kept. That widened the gap by 0.04 eV. DD-RSH-CAM's share of exact exchange falls from 100% at short range to 25% at long range, which is the inverse of the crystal's electronic permittivity, and is half way between at 0.3 Å.", "At each structure's end our DFT code searched for a lower electronic state, with the net spin free. The atoms were held in that search, so it can miss a state that is lower only once they have moved. For the states that count it found none more than 0.03 eV lower.", "With r²SCAN, VASP also relaxed the states that are stable or nearly so in a larger supercell, of 234 atoms whose images lie 13.5 Å apart, and corrected them likewise. That changed their energies by +0.07 eV at +3 and −0.09 eV at +1. DD-RSH-CAM wasn't run in that cell, and its energies at those charges are given the same changes. Any other charge takes the change of the nearest one that was repeated.", "As the Fermi level rises through the gap, the defect's charge goes from +3 to +1, then 0. (+3/+1) lies 4.37 eV above the valence-band top and 0.82 eV below the conduction-band bottom. It takes more than one electron at once (negative U), and there the charge +2 lies 0.62 eV higher by a hydrogen-like estimate. (+1/0) is shallow: no deeper state of its electron was found, and a hydrogen-like model with a calculated band mass of 0.27 free-electron masses binds it by roughly 0.022 eV. No negative state was found to be stable in the gap.", "Counting from the valence-band top, the study from r²SCAN's energies, in HSE06's gap of 3.8 eV, has (+3/+1) at 3.26 eV; (+1/0) shallow, about 0.022 eV from the conduction-band bottom by a hydrogen-like model. That puts (+3/+1) 0.50 eV below HSE06's conduction-band bottom.", "At a charge of +3, it has 4 O at 1.48 Å. At a charge of +1, it has 3 O at 1.48 to 1.50 Å, and one Ge atom has moved 1.1 Å away from it.", "In DD-RSH-CAM some of the charge is in a band at a charge of 0, so that state is left out.", "The defect's own relaxation in DD-RSH-CAM gained 0.06 eV at +3, 0.09 eV at +1 and 0.11 eV at −1.", "These further numbers aren't settled. A state at a charge of 0 isn't counted, since some of the charge is in a band. If it is counted, then by DD-RSH-CAM's own states, at +3, +1, 0 and −1, (+1/0) lies 1.28 eV inside the conduction band. The energy of so spread an electron depends on the cell. At its one k-point, the perfect crystal's lowest empty level lies 1.17 eV above the conduction-band bottom, and the electron gains up to 0.46 eV by exchange with itself.", "A shallow level's depth isn't the hybrid's own, since the model takes the mass and permittivity that the study in r²SCAN used. In our tests on oxides of Zn, Cd or main-group metals, DD-RSH-CAM's gap was usually wider than the measured one, in nine of them by 0.7 eV on average. So this gap may be too wide, and levels may lie nearer one edge or both than is given."]}, "run_times": ["HSE06 single point, with a search for lower states, in our DFT code (96 atoms): 311 s on 8 vCPUs (AMD EPYC).", "HSE06 relaxation, with a search for lower states, in our DFT code, 5 runs (96 to 97 atoms): 208 to 924 s each on 8 vCPUs (AMD EPYC, Intel Xeon).", "HSE06 band edges of the host in our DFT code (6 atoms): 5 s on 16 vCPUs (AMD EPYC).", "HSE06 relaxation of the host's own cell in our DFT code (6 atoms): 18 s on 8 vCPUs (AMD EPYC).", "HSE06 band edges of the host in our DFT code (6 atoms): 11 s on 8 vCPUs (AMD EPYC).", "DD-RSH-CAM single point, with a search for lower states, in our DFT code (96 atoms): 430 s on 8 vCPUs (AMD EPYC).", "DD-RSH-CAM relaxation, with a search for lower states, in our DFT code, 5 runs (96 to 97 atoms): 293 to 3,773 s each on 8 vCPUs (AMD EPYC, Intel Xeon).", "DD-RSH-CAM band edges of the host in our DFT code (6 atoms): 8 s on 16 vCPUs (AMD EPYC).", "DD-RSH-CAM relaxation of the host's own cell in our DFT code (6 atoms): 23 s on 8 vCPUs (AMD EPYC).", "DD-RSH-CAM band edges of the host in our DFT code (6 atoms): 26 s on 8 vCPUs (AMD EPYC).", "HSE06 single point of a reference in our DFT code (12 atoms): 20 s on 8 vCPUs (AMD EPYC).", "r²SCAN single point, with a search for lower states, in our DFT code, 3 runs (96 to 97 atoms): 49 to 69 s each on 8 vCPUs (AMD EPYC, Intel Xeon).", "r²SCAN single point of a reference in our DFT code (12 atoms): 4 s on 8 vCPUs (AMD EPYC)."]}